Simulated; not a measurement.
{"material": "amorphous Nb₀.₈Hf₀.₂O₂.₄ on GaN", "family": "amorphous insulators on GaN and silicon carbide", "design": {"channel": "GaN", "host": "Nb", "guest": "Hf", "share": 0.2, "nitrogen": 0}, "what": "one periodic stack of amorphous Nb₀.₈Hf₀.₂O₂.₄ and GaN(0001), with two interfaces", "formula": "Ga120Hf6Nb24H18N120O81", "method": "Quenched from the melt with the learned potential PET-MAD, and partly relaxed in r²SCAN with the channel's inner planes held. The barriers use this stack's line-up, HSE06 edges for the channel, and dielectric-dependent PBE0 edges for the vibrating glass. The channel is two mirrored halves, whose backs are capped with hydrogen and face each other across a gap.", "check_against_measurements": {"summary": "Barriers for holes were compared with 18 photoemission values from three groups, mostly of simple oxides on GaN. A change of insulator within one group's values was 0.63 eV off, against 1.03 eV for predicting no change, but among the metal oxides alone it was hardly better than predicting no change. Barriers for electrons failed the same check (1.6 eV off, no better than no change), and oxynitrides, the interface's own dipole and the other properties are unchecked.", "properties": {"barrier for holes": {"bar": "missed, with an error in a change of 0.63 eV, where 0.5 was allowed and predicting no change gives 1.03", "least_change_taken_as_resolved": "0.65 eV"}}, "failed": {"barrier for electrons": "an error in a change of 1.63 eV, against a bar of 0.50 and 1.60 for predicting no change"}}, "known_limit": "Against 12 measured cases on GaN and SiC, ten of this method's conduction edges were within about 0.8 eV, as often high as low. MgO's was about 3 eV too low, and that of an oxide of Al and Ti 1.5 eV too high. So a change in the barrier for electrons between insulators was no better than predicting none.", "caveats": ["By our own rule, a cell is partly crystallised if its cations' strongest Bragg peak is over half a perfect crystal's. Glassy ones have 0.15 to 0.4 of it, and some lie between.", "The hybrid's gaps of these glasses can miss those of real films by about 2 eV either way. Silica's is 9.9 eV against a measured 8.9 (Afanas'ev and Stesmans, 2000), and MgO's barriers on GaN are 2.3 eV for holes and 0.1 for electrons, against a measured 1.2 and 2.8 (Supardan and colleagues, 2019)."], "quench_ps": 13.8, "partly_crystallised": false, "strongest_bragg_peak_of_the_cations": 0.427, "barriers_ev": {"electrons": 0.508, "holes": 1.476}, "r2scan_gap_at_one_k_point_ev": 1.541, "largest_force_left_ev_angstrom": 0.126, "structure_from_learned_potential": {"lattice_angstrom": [[9.567, 5.524, 0.0], [-9.567, 5.524, 0.0], [0.0, 0.0, 52.285]], "sites_fractional": [["Ga", 0.0003, 0.5015, 0.5362], ["Ga", 0.1666, 0.8364, 0.537], ["Ga", 0.9983, 0.9996, 0.5358], ["Ga", 0.1666, 0.3363, 0.5368], ["Ga", 0.3352, 0.6693, 0.5372], ["Ga", 0.3335, 0.1687, 0.5358], ["Ga", 0.5029, 0.5016, 0.5342], ["Ga", 0.6644, 0.8317, 0.5378], ["Ga", 0.4983, 0.0017, 0.538], ["Ga", 0.6674, 0.3352, 0.5363], ["Ga", 0.8341, 0.6676, 0.5369], ["Ga", 0.8366, 0.1715, 0.5379], ["N", 0.1687, 0.6699, 0.525], ["N", 0.3315, 0.0014, 0.5241], ["N", 0.1657, 0.1683, 0.5248], ["N", 0.3341, 0.5025, 0.5242], ["N", 0.5, 0.836, 0.5248], ["N", 0.5006, 0.3332, 0.5234], ["N", 0.6702, 0.6693, 0.5239], ["N", 0.8303, 0.0006, 0.5254], ["N", 0.6672, 0.1677, 0.5254], ["N", 0.8335, 0.5012, 0.5242], ["N", 0.0002, 0.8332, 0.5239], ["N", 0.0011, 0.3363, 0.5238], ["Ga", 0.1672, 0.6673, 0.4874], ["Ga", 0.3332, 0.9998, 0.4871], ["Ga", 0.1666, 0.167, 0.4871], ["Ga", 0.3328, 0.5004, 0.487], ["Ga", 0.5, 0.8338, 0.4875], ["Ga", 0.5003, 0.333, 0.4865], ["Ga", 0.668, 0.6678, 0.4869], ["Ga", 0.8323, 0.0, 0.4876], ["Ga", 0.6668, 0.1664, 0.4877], ["Ga", 0.8334, 0.5003, 0.487], ["Ga", 0.0002, 0.8329, 0.487], ["Ga", 0.9999, 0.3335, 0.487], ["N", 0.0, 0.5, 0.4747], ["N", 0.1667, 0.8333, 0.4747], ["N", 0.0, 0.0, 0.4747], ["N", 0.1667, 0.3333, 0.4747], ["N", 0.3333, 0.6667, 0.4747], ["N", 0.3333, 0.1667, 0.4747], ["N", 0.5, 0.5, 0.4747], ["N", 0.6667, 0.8333, 0.4747], ["N", 0.5, 0.0, 0.4747], ["N", 0.6667, 0.3333, 0.4747], ["N", 0.8333, 0.6667, 0.4747], ["N", 0.8333, 0.1667, 0.4747], ["Ga", 0.0, 0.5, 0.4373], ["Ga", 0.1667, 0.8333, 0.4373], ["Ga", 0.0, 0.0, 0.4373], ["Ga", 0.1667, 0.3333, 0.4373], ["Ga", 0.3333, 0.6667, 0.4373], ["Ga", 0.3333, 0.1667, 0.4373], ["Ga", 0.5, 0.5, 0.4373], ["Ga", 0.6667, 0.8333, 0.4373], ["Ga", 0.5, 0.0, 0.4373], ["Ga", 0.6667, 0.3333, 0.4373], ["Ga", 0.8333, 0.6667, 0.4373], ["Ga", 0.8333, 0.1667, 0.4373], ["N", 0.1667, 0.6667, 0.425], ["N", 0.3333, 1.0, 0.425], ["N", 0.1667, 0.1667, 0.425], ["N", 0.3333, 0.5, 0.425], ["N", 0.5, 0.8333, 0.425], ["N", 0.5, 0.3333, 0.425], ["N", 0.6667, 0.6667, 0.425], ["N", 0.8333, 1.0, 0.425], ["N", 0.6667, 0.1667, 0.425], ["N", 0.8333, 0.5, 0.425], ["N", 0.0, 0.8333, 0.425], ["N", 1.0, 0.3333, 0.425], ["Ga", 0.1667, 0.6667, 0.3876], ["Ga", 0.3333, 1.0, 0.3876], ["Ga", 0.1667, 0.1667, 0.3876], ["Ga", 0.3333, 0.5, 0.3876], ["Ga", 0.5, 0.8333, 0.3876], ["Ga", 0.5, 0.3333, 0.3876], ["Ga", 0.6667, 0.6667, 0.3876], ["Ga", 0.8333, 1.0, 0.3876], ["Ga", 0.6667, 0.1667, 0.3876], ["Ga", 0.8333, 0.5, 0.3876], ["Ga", 0.0, 0.8333, 0.3876], ["Ga", 1.0, 0.3333, 0.3876], ["N", 0.0, 0.5, 0.3754], ["N", 0.1667, 0.8333, 0.3754], ["N", 0.0, 0.0, 0.3754], ["N", 0.1667, 0.3333, 0.3754], ["N", 0.3333, 0.6667, 0.3754], ["N", 0.3333, 0.1667, 0.3754], ["N", 0.5, 0.5, 0.3754], ["N", 0.6667, 0.8333, 0.3754], ["N", 0.5, 0.0, 0.3754], ["N", 0.6667, 0.3333, 0.3754], ["N", 0.8333, 0.6667, 0.3754], ["N", 0.8333, 0.1667, 0.3754], ["Ga", 0.0, 0.5, 0.3379], ["Ga", 0.1667, 0.8333, 0.3379], ["Ga", 0.0, 0.0, 0.3379], ["Ga", 0.1667, 0.3333, 0.3379], ["Ga", 0.3333, 0.6667, 0.3379], ["Ga", 0.3333, 0.1667, 0.3379], ["Ga", 0.5, 0.5, 0.3379], ["Ga", 0.6667, 0.8333, 0.3379], ["Ga", 0.5, 0.0, 0.3379], ["Ga", 0.6667, 0.3333, 0.3379], ["Ga", 0.8333, 0.6667, 0.3379], ["Ga", 0.8333, 0.1667, 0.3379], ["N", 0.1667, 0.6667, 0.3257], ["N", 0.3333, 1.0, 0.3257], ["N", 0.1667, 0.1667, 0.3257], ["N", 0.3333, 0.5, 0.3257], ["N", 0.5, 0.8333, 0.3257], ["N", 0.5, 0.3333, 0.3257], ["N", 0.6667, 0.6667, 0.3257], ["N", 0.8333, 1.0, 0.3257], ["N", 0.6667, 0.1667, 0.3257], ["N", 0.8333, 0.5, 0.3257], ["N", 0.0, 0.8333, 0.3257], ["N", 1.0, 0.3333, 0.3257], ["H", 0.3333, 1.0, 0.3062], ["H", 0.1667, 0.1667, 0.3062], ["H", 0.3333, 0.5, 0.3062], ["H", 0.5, 0.8333, 0.3062], ["H", 0.6667, 0.6667, 0.3062], ["H", 0.6667, 0.1667, 0.3062], ["H", 0.8333, 0.5, 0.3062], ["H", 0.0, 0.8333, 0.3062], ["H", 1.0, 0.3333, 0.3062], ["Ga", 0.9997, 0.5013, 0.0018], ["Ga", 0.1633, 0.8337, 0.0021], ["Ga", 0.9985, 0.0012, 0.0013], ["Ga", 0.1651, 0.3362, 0.0002], ["Ga", 0.33, 0.6686, 0.0001], ["Ga", 0.331, 0.1666, 0.0001], ["Ga", 0.5004, 0.5013, 0.9998], ["Ga", 0.6638, 0.8306, 0.9988], ["Ga", 0.4972, 0.0022, 0.0003], ["Ga", 0.6671, 0.3346, 0.9994], ["Ga", 0.8308, 0.6662, 0.0011], ["Ga", 0.832, 0.1685, 0.0014], ["N", 0.1645, 0.6673, 0.0137], ["N", 0.3292, 0.0013, 0.0129], ["N", 0.1671, 0.1697, 0.0124], ["N", 0.333, 0.502, 0.0116], ["N", 0.4994, 0.8352, 0.0114], ["N", 0.4986, 0.3328, 0.0116], ["N", 0.6648, 0.6671, 0.0128], ["N", 0.8295, 0.9989, 0.0116], ["N", 0.6656, 0.1686, 0.0126], ["N", 0.8315, 0.4989, 0.0127], ["N", 0.9958, 0.8341, 0.0128], ["N", 0.0002, 0.3347, 0.0132], ["Ga", 0.1667, 0.6665, 0.0503], ["Ga", 0.3331, 0.0005, 0.0499], ["Ga", 0.1674, 0.1675, 0.0497], ["Ga", 0.3335, 0.5004, 0.0493], ["Ga", 0.5003, 0.8336, 0.0491], ["Ga", 0.5001, 0.3334, 0.0493], ["Ga", 0.6663, 0.6669, 0.0497], ["Ga", 0.8322, 0.9993, 0.0494], ["Ga", 0.6665, 0.1673, 0.0497], ["Ga", 0.8328, 0.4995, 0.0498], ["Ga", 0.9993, 0.8332, 0.05], ["Ga", 0.0005, 0.3336, 0.0501], ["N", 0.0, 0.5, 0.0619], ["N", 0.1667, 0.8333, 0.0619], ["N", 0.0, 0.0, 0.0619], ["N", 0.1667, 0.3333, 0.0619], ["N", 0.3333, 0.6667, 0.0619], ["N", 0.3333, 0.1667, 0.0619], ["N", 0.5, 0.5, 0.0619], ["N", 0.6667, 0.8333, 0.0619], ["N", 0.5, 0.0, 0.0619], ["N", 0.6667, 0.3333, 0.0619], ["N", 0.8333, 0.6667, 0.0619], ["N", 0.8333, 0.1667, 0.0619], ["Ga", 0.0, 0.5, 0.0993], ["Ga", 0.1667, 0.8333, 0.0993], ["Ga", 0.0, 0.0, 0.0993], ["Ga", 0.1667, 0.3333, 0.0993], ["Ga", 0.3333, 0.6667, 0.0993], ["Ga", 0.3333, 0.1667, 0.0993], ["Ga", 0.5, 0.5, 0.0993], ["Ga", 0.6667, 0.8333, 0.0993], ["Ga", 0.5, 0.0, 0.0993], ["Ga", 0.6667, 0.3333, 0.0993], ["Ga", 0.8333, 0.6667, 0.0993], ["Ga", 0.8333, 0.1667, 0.0993], ["N", 0.1667, 0.6667, 0.1116], ["N", 0.3333, 1.0, 0.1116], ["N", 0.1667, 0.1667, 0.1116], ["N", 0.3333, 0.5, 0.1116], ["N", 0.5, 0.8333, 0.1116], ["N", 0.5, 0.3333, 0.1116], ["N", 0.6667, 0.6667, 0.1116], ["N", 0.8333, 1.0, 0.1116], ["N", 0.6667, 0.1667, 0.1116], ["N", 0.8333, 0.5, 0.1116], ["N", 0.0, 0.8333, 0.1116], ["N", 1.0, 0.3333, 0.1116], ["Ga", 0.1667, 0.6667, 0.149], ["Ga", 0.3333, 1.0, 0.149], ["Ga", 0.1667, 0.1667, 0.149], ["Ga", 0.3333, 0.5, 0.149], ["Ga", 0.5, 0.8333, 0.149], ["Ga", 0.5, 0.3333, 0.149], ["Ga", 0.6667, 0.6667, 0.149], ["Ga", 0.8333, 1.0, 0.149], ["Ga", 0.6667, 0.1667, 0.149], ["Ga", 0.8333, 0.5, 0.149], ["Ga", 0.0, 0.8333, 0.149], ["Ga", 1.0, 0.3333, 0.149], ["N", 0.0, 0.5, 0.1613], ["N", 0.1667, 0.8333, 0.1613], ["N", 0.0, 0.0, 0.1613], ["N", 0.1667, 0.3333, 0.1613], ["N", 0.3333, 0.6667, 0.1613], ["N", 0.3333, 0.1667, 0.1613], ["N", 0.5, 0.5, 0.1613], ["N", 0.6667, 0.8333, 0.1613], ["N", 0.5, 0.0, 0.1613], ["N", 0.6667, 0.3333, 0.1613], ["N", 0.8333, 0.6667, 0.1613], ["N", 0.8333, 0.1667, 0.1613], ["Ga", 0.0, 0.5, 0.1987], ["Ga", 0.1667, 0.8333, 0.1987], ["Ga", 0.0, 0.0, 0.1987], ["Ga", 0.1667, 0.3333, 0.1987], ["Ga", 0.3333, 0.6667, 0.1987], ["Ga", 0.3333, 0.1667, 0.1987], ["Ga", 0.5, 0.5, 0.1987], ["Ga", 0.6667, 0.8333, 0.1987], ["Ga", 0.5, 0.0, 0.1987], ["Ga", 0.6667, 0.3333, 0.1987], ["Ga", 0.8333, 0.6667, 0.1987], ["Ga", 0.8333, 0.1667, 0.1987], ["N", 0.1667, 0.6667, 0.2109], ["N", 0.3333, 1.0, 0.2109], ["N", 0.1667, 0.1667, 0.2109], ["N", 0.3333, 0.5, 0.2109], ["N", 0.5, 0.8333, 0.2109], ["N", 0.5, 0.3333, 0.2109], ["N", 0.6667, 0.6667, 0.2109], ["N", 0.8333, 1.0, 0.2109], ["N", 0.6667, 0.1667, 0.2109], ["N", 0.8333, 0.5, 0.2109], ["N", 0.0, 0.8333, 0.2109], ["N", 1.0, 0.3333, 0.2109], ["H", 0.3333, 1.0, 0.2304], ["H", 0.1667, 0.1667, 0.2304], ["H", 0.3333, 0.5, 0.2304], ["H", 0.5, 0.8333, 0.2304], ["H", 0.6667, 0.6667, 0.2304], ["H", 0.6667, 0.1667, 0.2304], ["H", 0.8333, 0.5, 0.2304], ["H", 0.0, 0.8333, 0.2304], ["H", 1.0, 0.3333, 0.2304], ["O", 0.4231, 0.4222, 0.6136], ["O", 0.8159, 0.642, 0.9663], ["Nb", 0.4069, 0.3142, 0.8836], ["Nb", 0.3319, 0.295, 0.6905], ["O", 0.9401, 0.0205, 0.7555], ["Nb", 0.2789, 0.5228, 0.9002], ["O", 0.1447, 0.3228, 0.9645], ["O", 0.3552, 0.4557, 0.7102], ["O", 0.5817, 0.9369, 0.7752], ["O", 0.1167, 0.6673, 0.804], ["O", 0.89, 0.9715, 0.6618], ["Nb", 0.5331, 0.7684, 0.7617], ["O", 0.4824, 0.2816, 0.9114], ["O", 0.008, 0.2104, 0.9237], ["O", 0.6272, 0.7842, 0.5715], ["O", 0.3263, 0.1812, 0.9622], ["O", 0.5, 0.4918, 0.5694], ["O", 0.6825, 0.99, 0.8505], ["O", 0.8487, 0.2033, 0.9667], ["Nb", 0.4303, 0.095, 0.8373], ["O", 0.4978, 0.3412, 0.6716], ["O", 0.3425, 0.69, 0.8827], ["O", 0.4869, 0.0419, 0.9673], ["O", 0.0066, 0.8686, 0.7941], ["O", 0.1267, 0.3679, 0.8792], ["Hf", 0.4863, 0.6356, 0.5912], ["O", 0.4308, 0.4927, 0.8733], ["Nb", 0.4206, 0.6356, 0.6934], ["Nb", 0.9651, 0.3315, 0.9434], ["Nb", 0.7361, 0.883, 0.8831], ["O", 0.5955, 0.9066, 0.8982], ["O", 0.5194, 0.7786, 0.8185], ["O", 0.6864, 0.5452, 0.9222], ["Nb", 0.2943, 0.6886, 0.8084], ["O", 0.0001, 0.5108, 0.5716], ["O", 0.9888, 0.6462, 0.9267], ["O", 0.4157, 0.5304, 0.6632], ["Nb", 0.1349, 0.8486, 0.8161], ["Nb", 0.4245, 0.9043, 0.8962], ["O", 0.5852, 0.1191, 0.8179], ["O", 0.3917, 0.9786, 0.8661], ["O", 0.5295, 0.5181, 0.8211], ["Nb", 0.0882, 0.1892, 0.8899], ["O", 0.3133, 0.1781, 0.7136], ["Nb", 0.9794, 0.8388, 0.5941], ["Hf", 0.1749, 0.6646, 0.5962], ["O", 0.8206, 0.0135, 0.8055], ["O", 0.4519, 0.6188, 0.9218], ["Nb", 0.1669, 0.6956, 0.946], ["O", 0.28, 0.3382, 0.9112], ["Nb", 0.4961, 0.3304, 0.5928], ["O", 0.3504, 0.6523, 0.7767], ["O", 0.1648, 0.839, 0.5733], ["O", 0.3306, 0.6587, 0.5735], ["Nb", 0.8716, 0.914, 0.7811], ["Nb", 0.0171, 0.316, 0.5952], ["Nb", 0.8347, 0.4919, 0.5969], ["O", 0.189, 0.1897, 0.6647], ["Nb", 0.6448, 0.9795, 0.8174], ["O", 0.2791, 0.6563, 0.6902], ["Hf", 0.5483, 0.4888, 0.6462], ["O", 0.8374, 0.3604, 0.926], ["O", 0.4926, 0.2631, 0.8556], ["O", 0.0272, 0.0277, 0.9662], ["O", 0.1247, 0.0726, 0.916], ["O", 0.0172, 0.1882, 0.6185], ["O", 0.511, 0.752, 0.7275], ["O", 0.6686, 0.3657, 0.5718], ["O", 0.2955, 0.6748, 0.966], ["O", 0.6648, 0.7394, 0.8589], ["O", 0.8655, 0.362, 0.611], ["Hf", 0.5012, 0.1844, 0.9447], ["O", 0.4707, 0.0024, 0.5719], ["O", 0.5142, 0.515, 0.9648], ["O", 0.6565, 0.8019, 0.9637], ["O", 0.3546, 0.1837, 0.5714], ["O", 0.8701, 0.2036, 0.5721], ["O", 0.3079, 0.8309, 0.6151], ["O", 0.9179, 0.0431, 0.8772], ["O", 0.7513, 0.8018, 0.9119], ["O", 0.1471, 0.8162, 0.9672], ["O", 0.5951, 0.802, 0.6758], ["O", 0.1467, 0.9827, 0.6146], ["O", 0.1453, 0.4932, 0.6122], ["O", 0.6634, 0.3445, 0.9632], ["Nb", 0.4885, 0.6111, 0.8416], ["Nb", 0.6084, 0.6554, 0.9406], ["O", 0.2307, 0.1768, 0.8708], ["O", 0.9877, 0.965, 0.5704], ["O", 0.7269, 0.651, 0.6622], ["O", 0.0599, 0.807, 0.8455], ["O", 0.2912, 0.5625, 0.8318], ["Nb", 0.7222, 0.807, 0.6526], ["Hf", 0.3381, 0.9981, 0.5966], ["Hf", 0.0567, 0.0665, 0.6393], ["O", 0.2709, 0.0585, 0.8202], ["O", 0.1493, 0.512, 0.9242], ["O", 0.1557, 0.3411, 0.5716], ["O", 0.6762, 0.4695, 0.6158], ["O", 0.3396, 0.873, 0.8193], ["Nb", 0.8169, 0.5247, 0.9402], ["O", 0.0017, 0.5029, 0.9656], ["O", 0.8748, 0.8573, 0.6191], ["O", 0.5889, 0.7015, 0.6248], ["Nb", 0.1543, 0.1677, 0.9463], ["O", 0.6939, 0.7558, 0.7713], ["O", 0.462, 0.1865, 0.6147], ["O", 0.853, 0.6693, 0.5725], ["O", 0.9895, 0.6621, 0.6108], ["O", 0.2747, 0.8147, 0.9192], ["O", 0.5007, 0.0634, 0.9154]]}, "structure_after_r2scan": {"lattice_angstrom": [[9.567, 5.524, 0.0], [-9.567, 5.524, 0.0], [0.0, 0.0, 52.285]], "sites_fractional": [["Ga", 0.001, 0.501, 0.5361], ["Ga", 0.1676, 0.8363, 0.537], ["Ga", 0.999, 0.9991, 0.5358], ["Ga", 0.167, 0.3361, 0.5366], ["Ga", 0.3357, 0.6687, 0.5371], ["Ga", 0.3342, 0.1684, 0.5357], ["Ga", 0.5034, 0.5012, 0.5339], ["Ga", 0.6648, 0.8311, 0.5376], ["Ga", 0.4992, 0.0015, 0.5378], ["Ga", 0.6682, 0.3353, 0.5361], ["Ga", 0.8352, 0.6676, 0.5368], ["Ga", 0.837, 0.1712, 0.5379], ["N", 0.1694, 0.6696, 0.525], ["N", 0.3323, 0.0013, 0.5241], ["N", 0.1663, 0.168, 0.5248], ["N", 0.3346, 0.5021, 0.5241], ["N", 0.5004, 0.8355, 0.5248], ["N", 0.5014, 0.3328, 0.5234], ["N", 0.6712, 0.6689, 0.5238], ["N", 0.8314, 0.0005, 0.5254], ["N", 0.6682, 0.1679, 0.5253], ["N", 0.8345, 0.5012, 0.5242], ["N", 0.0012, 0.833, 0.5239], ["N", 0.0016, 0.336, 0.5237], ["Ga", 0.1673, 0.6673, 0.4874], ["Ga", 0.3332, 0.9998, 0.4872], ["Ga", 0.1667, 0.167, 0.4872], ["Ga", 0.3328, 0.5004, 0.487], ["Ga", 0.5001, 0.8338, 0.4875], ["Ga", 0.5004, 0.3329, 0.4865], ["Ga", 0.6682, 0.6678, 0.4869], ["Ga", 0.8324, 0.0001, 0.4877], ["Ga", 0.6669, 0.1665, 0.4877], ["Ga", 0.8335, 0.5004, 0.487], ["Ga", 0.0003, 0.8329, 0.487], ["Ga", 0.9999, 0.3335, 0.487], ["N", 0.0, 0.5, 0.4747], ["N", 0.1667, 0.8333, 0.4747], ["N", 0.0, 0.0, 0.4747], ["N", 0.1667, 0.3333, 0.4747], ["N", 0.3333, 0.6667, 0.4747], ["N", 0.3333, 0.1667, 0.4747], ["N", 0.5, 0.5, 0.4747], ["N", 0.6667, 0.8333, 0.4747], ["N", 0.5, 0.0, 0.4747], ["N", 0.6667, 0.3333, 0.4747], ["N", 0.8333, 0.6667, 0.4747], ["N", 0.8333, 0.1667, 0.4747], ["Ga", 0.0, 0.5, 0.4373], ["Ga", 0.1667, 0.8333, 0.4373], ["Ga", 0.0, 0.0, 0.4373], ["Ga", 0.1667, 0.3333, 0.4373], ["Ga", 0.3333, 0.6667, 0.4373], ["Ga", 0.3333, 0.1667, 0.4373], ["Ga", 0.5, 0.5, 0.4373], ["Ga", 0.6667, 0.8333, 0.4373], ["Ga", 0.5, 0.0, 0.4373], ["Ga", 0.6667, 0.3333, 0.4373], ["Ga", 0.8333, 0.6667, 0.4373], ["Ga", 0.8333, 0.1667, 0.4373], ["N", 0.1667, 0.6667, 0.425], ["N", 0.3333, 1.0, 0.425], ["N", 0.1667, 0.1667, 0.425], ["N", 0.3333, 0.5, 0.425], ["N", 0.5, 0.8333, 0.425], ["N", 0.5, 0.3333, 0.425], ["N", 0.6667, 0.6667, 0.425], ["N", 0.8333, 1.0, 0.425], ["N", 0.6667, 0.1667, 0.425], ["N", 0.8333, 0.5, 0.425], ["N", 0.0, 0.8333, 0.425], ["N", 1.0, 0.3333, 0.425], ["Ga", 0.1667, 0.6667, 0.3876], ["Ga", 0.3333, 1.0, 0.3876], ["Ga", 0.1667, 0.1667, 0.3876], ["Ga", 0.3333, 0.5, 0.3876], ["Ga", 0.5, 0.8333, 0.3876], ["Ga", 0.5, 0.3333, 0.3876], ["Ga", 0.6667, 0.6667, 0.3876], ["Ga", 0.8333, 1.0, 0.3876], ["Ga", 0.6667, 0.1667, 0.3876], ["Ga", 0.8333, 0.5, 0.3876], ["Ga", 0.0, 0.8333, 0.3876], ["Ga", 1.0, 0.3333, 0.3876], ["N", 0.0, 0.5, 0.3754], ["N", 0.1667, 0.8333, 0.3754], ["N", 0.0, 0.0, 0.3754], ["N", 0.1667, 0.3333, 0.3754], ["N", 0.3333, 0.6667, 0.3754], ["N", 0.3333, 0.1667, 0.3754], ["N", 0.5, 0.5, 0.3754], ["N", 0.6667, 0.8333, 0.3754], ["N", 0.5, 0.0, 0.3754], ["N", 0.6667, 0.3333, 0.3754], ["N", 0.8333, 0.6667, 0.3754], ["N", 0.8333, 0.1667, 0.3754], ["Ga", 0.0, 0.5, 0.3379], ["Ga", 0.1667, 0.8333, 0.3379], ["Ga", 0.0, 0.0, 0.3379], ["Ga", 0.1667, 0.3333, 0.3379], ["Ga", 0.3333, 0.6667, 0.3379], ["Ga", 0.3333, 0.1667, 0.3379], ["Ga", 0.5, 0.5, 0.3379], ["Ga", 0.6667, 0.8333, 0.3379], ["Ga", 0.5, 0.0, 0.3379], ["Ga", 0.6667, 0.3333, 0.3379], ["Ga", 0.8333, 0.6667, 0.3379], ["Ga", 0.8333, 0.1667, 0.3379], ["N", 0.1667, 0.6667, 0.3257], ["N", 0.3333, 1.0, 0.3257], ["N", 0.1667, 0.1667, 0.3257], ["N", 0.3333, 0.5, 0.3257], ["N", 0.5, 0.8333, 0.3257], ["N", 0.5, 0.3333, 0.3257], ["N", 0.6667, 0.6667, 0.3257], ["N", 0.8333, 1.0, 0.3257], ["N", 0.6667, 0.1667, 0.3257], ["N", 0.8333, 0.5, 0.3257], ["N", 0.0, 0.8333, 0.3257], ["N", 1.0, 0.3333, 0.3257], ["H", 0.3333, 1.0, 0.3062], ["H", 0.1667, 0.1667, 0.3062], ["H", 0.3333, 0.5, 0.3062], ["H", 0.5, 0.8333, 0.3062], ["H", 0.6667, 0.6667, 0.3062], ["H", 0.6667, 0.1667, 0.3062], ["H", 0.8333, 0.5, 0.3062], ["H", 0.0, 0.8333, 0.3062], ["H", 1.0, 0.3333, 0.3062], ["Ga", 0.001, 0.4986, 0.0015], ["Ga", 0.1641, 0.8309, 0.0015], ["Ga", 0.9998, 0.9991, 0.001], ["Ga", 0.166, 0.3328, 0.9998], ["Ga", 0.3309, 0.6656, 0.0001], ["Ga", 0.3328, 0.1644, 0.0], ["Ga", 0.501, 0.4982, 0.0001], ["Ga", 0.6647, 0.8275, 0.9987], ["Ga", 0.498, 0.9988, 0.0006], ["Ga", 0.6679, 0.3317, 0.9995], ["Ga", 0.8307, 0.6632, 0.0002], ["Ga", 0.833, 0.1661, 0.0013], ["N", 0.1653, 0.6651, 0.0135], ["N", 0.3298, 0.9986, 0.0127], ["N", 0.1685, 0.1674, 0.0123], ["N", 0.3335, 0.4989, 0.0116], ["N", 0.5004, 0.832, 0.0114], ["N", 0.5, 0.3301, 0.0117], ["N", 0.6661, 0.6645, 0.0127], ["N", 0.8306, 0.9965, 0.0114], ["N", 0.6667, 0.1662, 0.0126], ["N", 0.8328, 0.4973, 0.0123], ["N", 0.9963, 0.8309, 0.0123], ["N", 0.0015, 0.3325, 0.013], ["Ga", 0.1667, 0.6664, 0.0502], ["Ga", 0.3329, 0.0002, 0.0499], ["Ga", 0.1675, 0.1674, 0.0497], ["Ga", 0.3333, 0.4999, 0.0493], ["Ga", 0.5004, 0.8331, 0.0492], ["Ga", 0.5002, 0.3329, 0.0494], ["Ga", 0.6667, 0.6667, 0.0496], ["Ga", 0.8324, 0.9989, 0.0494], ["Ga", 0.6666, 0.1671, 0.0497], ["Ga", 0.833, 0.4996, 0.0497], ["Ga", 0.9992, 0.8326, 0.0497], ["Ga", 0.0007, 0.3335, 0.05], ["N", 0.0, 0.5, 0.0619], ["N", 0.1667, 0.8333, 0.0619], ["N", 0.0, 0.0, 0.0619], ["N", 0.1667, 0.3333, 0.0619], ["N", 0.3333, 0.6667, 0.0619], ["N", 0.3333, 0.1667, 0.0619], ["N", 0.5, 0.5, 0.0619], ["N", 0.6667, 0.8333, 0.0619], ["N", 0.5, 0.0, 0.0619], ["N", 0.6667, 0.3333, 0.0619], ["N", 0.8333, 0.6667, 0.0619], ["N", 0.8333, 0.1667, 0.0619], ["Ga", 0.0, 0.5, 0.0993], ["Ga", 0.1667, 0.8333, 0.0993], ["Ga", 0.0, 0.0, 0.0993], ["Ga", 0.1667, 0.3333, 0.0993], ["Ga", 0.3333, 0.6667, 0.0993], ["Ga", 0.3333, 0.1667, 0.0993], ["Ga", 0.5, 0.5, 0.0993], ["Ga", 0.6667, 0.8333, 0.0993], ["Ga", 0.5, 0.0, 0.0993], ["Ga", 0.6667, 0.3333, 0.0993], ["Ga", 0.8333, 0.6667, 0.0993], ["Ga", 0.8333, 0.1667, 0.0993], ["N", 0.1667, 0.6667, 0.1116], ["N", 0.3333, 1.0, 0.1116], ["N", 0.1667, 0.1667, 0.1116], ["N", 0.3333, 0.5, 0.1116], ["N", 0.5, 0.8333, 0.1116], ["N", 0.5, 0.3333, 0.1116], ["N", 0.6667, 0.6667, 0.1116], ["N", 0.8333, 1.0, 0.1116], ["N", 0.6667, 0.1667, 0.1116], ["N", 0.8333, 0.5, 0.1116], ["N", 0.0, 0.8333, 0.1116], ["N", 1.0, 0.3333, 0.1116], ["Ga", 0.1667, 0.6667, 0.149], ["Ga", 0.3333, 1.0, 0.149], ["Ga", 0.1667, 0.1667, 0.149], ["Ga", 0.3333, 0.5, 0.149], ["Ga", 0.5, 0.8333, 0.149], ["Ga", 0.5, 0.3333, 0.149], ["Ga", 0.6667, 0.6667, 0.149], ["Ga", 0.8333, 1.0, 0.149], ["Ga", 0.6667, 0.1667, 0.149], ["Ga", 0.8333, 0.5, 0.149], ["Ga", 0.0, 0.8333, 0.149], ["Ga", 1.0, 0.3333, 0.149], ["N", 0.0, 0.5, 0.1613], ["N", 0.1667, 0.8333, 0.1613], ["N", 0.0, 0.0, 0.1613], ["N", 0.1667, 0.3333, 0.1613], ["N", 0.3333, 0.6667, 0.1613], ["N", 0.3333, 0.1667, 0.1613], ["N", 0.5, 0.5, 0.1613], ["N", 0.6667, 0.8333, 0.1613], ["N", 0.5, 0.0, 0.1613], ["N", 0.6667, 0.3333, 0.1613], ["N", 0.8333, 0.6667, 0.1613], ["N", 0.8333, 0.1667, 0.1613], ["Ga", 0.0, 0.5, 0.1987], ["Ga", 0.1667, 0.8333, 0.1987], ["Ga", 0.0, 0.0, 0.1987], ["Ga", 0.1667, 0.3333, 0.1987], ["Ga", 0.3333, 0.6667, 0.1987], ["Ga", 0.3333, 0.1667, 0.1987], ["Ga", 0.5, 0.5, 0.1987], ["Ga", 0.6667, 0.8333, 0.1987], ["Ga", 0.5, 0.0, 0.1987], ["Ga", 0.6667, 0.3333, 0.1987], ["Ga", 0.8333, 0.6667, 0.1987], ["Ga", 0.8333, 0.1667, 0.1987], ["N", 0.1667, 0.6667, 0.2109], ["N", 0.3333, 1.0, 0.2109], ["N", 0.1667, 0.1667, 0.2109], ["N", 0.3333, 0.5, 0.2109], ["N", 0.5, 0.8333, 0.2109], ["N", 0.5, 0.3333, 0.2109], ["N", 0.6667, 0.6667, 0.2109], ["N", 0.8333, 1.0, 0.2109], ["N", 0.6667, 0.1667, 0.2109], ["N", 0.8333, 0.5, 0.2109], ["N", 0.0, 0.8333, 0.2109], ["N", 1.0, 0.3333, 0.2109], ["H", 0.3333, 1.0, 0.2304], ["H", 0.1667, 0.1667, 0.2304], ["H", 0.3333, 0.5, 0.2304], ["H", 0.5, 0.8333, 0.2304], ["H", 0.6667, 0.6667, 0.2304], ["H", 0.6667, 0.1667, 0.2304], ["H", 0.8333, 0.5, 0.2304], ["H", 0.0, 0.8333, 0.2304], ["H", 1.0, 0.3333, 0.2304], ["O", 0.4262, 0.4232, 0.613], ["O", 0.8101, 0.6339, 0.9652], ["Nb", 0.4107, 0.292, 0.8825], ["Nb", 0.3385, 0.2962, 0.6894], ["O", 0.9596, 0.9999, 0.7549], ["Nb", 0.2878, 0.5083, 0.9009], ["O", 0.1474, 0.3151, 0.9641], ["O", 0.3626, 0.4578, 0.7088], ["O", 0.5848, 0.9111, 0.7761], ["O", 0.1345, 0.6465, 0.803], ["O", 0.8933, 0.9736, 0.6616], ["Nb", 0.5425, 0.7469, 0.7605], ["O", 0.4792, 0.2589, 0.9112], ["O", 0.0092, 0.1999, 0.9232], ["O", 0.6287, 0.784, 0.5712], ["O", 0.3319, 0.1725, 0.9622], ["O", 0.5024, 0.4924, 0.569], ["O", 0.6886, 0.9553, 0.8494], ["O", 0.854, 0.1957, 0.9666], ["Nb", 0.4428, 0.0707, 0.8365], ["O", 0.504, 0.3454, 0.6703], ["O", 0.3503, 0.6728, 0.8831], ["O", 0.4887, 0.0274, 0.967], ["O", 0.0144, 0.8416, 0.7938], ["O", 0.1351, 0.3559, 0.879], ["Hf", 0.4887, 0.6356, 0.5908], ["O", 0.4326, 0.4703, 0.8736], ["Nb", 0.4221, 0.6356, 0.6908], ["Nb", 0.9714, 0.3224, 0.9431], ["Nb", 0.7444, 0.863, 0.8833], ["O", 0.6045, 0.8904, 0.8977], ["O", 0.5357, 0.7488, 0.8174], ["O", 0.686, 0.5245, 0.9218], ["Nb", 0.3105, 0.6649, 0.808], ["O", 0.0019, 0.5104, 0.5715], ["O", 0.9909, 0.6363, 0.9263], ["O", 0.4125, 0.531, 0.661], ["Nb", 0.1489, 0.8252, 0.8145], ["Nb", 0.4343, 0.8886, 0.8966], ["O", 0.6001, 0.0986, 0.8183], ["O", 0.4002, 0.9571, 0.8661], ["O", 0.5461, 0.4905, 0.8225], ["Nb", 0.0926, 0.1775, 0.8899], ["O", 0.3247, 0.1787, 0.7121], ["Nb", 0.9839, 0.8389, 0.5939], ["Hf", 0.1758, 0.6627, 0.5964], ["O", 0.8292, 0.9883, 0.8042], ["O", 0.4598, 0.6033, 0.9222], ["Nb", 0.1686, 0.6845, 0.9457], ["O", 0.2801, 0.3195, 0.9116], ["Nb", 0.4972, 0.3298, 0.5924], ["O", 0.3623, 0.6249, 0.7764], ["O", 0.1676, 0.8395, 0.5732], ["O", 0.3311, 0.6577, 0.5733], ["Nb", 0.8838, 0.8901, 0.7798], ["Nb", 0.0176, 0.3152, 0.5951], ["Nb", 0.8362, 0.4916, 0.5966], ["O", 0.194, 0.1889, 0.6641], ["Nb", 0.6542, 0.9534, 0.8159], ["O", 0.2825, 0.6608, 0.6893], ["Hf", 0.5543, 0.4945, 0.6452], ["O", 0.8419, 0.3513, 0.9258], ["O", 0.4933, 0.2372, 0.8554], ["O", 0.0321, 0.0217, 0.9661], ["O", 0.1261, 0.0588, 0.9165], ["O", 0.0199, 0.1859, 0.6179], ["O", 0.5178, 0.7453, 0.7271], ["O", 0.6708, 0.3666, 0.5716], ["O", 0.2963, 0.6632, 0.9658], ["O", 0.6752, 0.714, 0.8602], ["O", 0.8655, 0.3613, 0.6108], ["Hf", 0.5066, 0.1714, 0.9447], ["O", 0.4736, 0.0037, 0.5717], ["O", 0.5156, 0.5024, 0.9651], ["O", 0.6571, 0.791, 0.9638], ["O", 0.3552, 0.1839, 0.5712], ["O", 0.8703, 0.2029, 0.572], ["O", 0.3119, 0.8298, 0.6147], ["O", 0.9227, 0.0275, 0.8777], ["O", 0.759, 0.7853, 0.9128], ["O", 0.1508, 0.8081, 0.9667], ["O", 0.5961, 0.8027, 0.6749], ["O", 0.1509, 0.9831, 0.6143], ["O", 0.1453, 0.4914, 0.6124], ["O", 0.6672, 0.3328, 0.9632], ["Nb", 0.5038, 0.5883, 0.8415], ["Nb", 0.6174, 0.6434, 0.9416], ["O", 0.2314, 0.1594, 0.8707], ["O", 0.9906, 0.964, 0.5702], ["O", 0.7304, 0.6546, 0.6622], ["O", 0.08, 0.7867, 0.8443], ["O", 0.3071, 0.5393, 0.8317], ["Nb", 0.7271, 0.8106, 0.652], ["Hf", 0.3421, 0.9978, 0.5967], ["Hf", 0.0599, 0.0656, 0.639], ["O", 0.2874, 0.0349, 0.8183], ["O", 0.1535, 0.4999, 0.9243], ["O", 0.156, 0.3417, 0.5714], ["O", 0.6787, 0.4721, 0.6155], ["O", 0.3594, 0.8508, 0.8192], ["Nb", 0.8203, 0.5124, 0.9399], ["O", 0.0018, 0.4955, 0.9654], ["O", 0.8784, 0.8563, 0.6192], ["O", 0.594, 0.702, 0.6243], ["Nb", 0.1607, 0.1597, 0.9459], ["O", 0.7075, 0.7375, 0.7685], ["O", 0.467, 0.1872, 0.6143], ["O", 0.8566, 0.6695, 0.5723], ["O", 0.9923, 0.6622, 0.6106], ["O", 0.2802, 0.7987, 0.9189], ["O", 0.5094, 0.0475, 0.9157]]}, "definitions": "The barrier for holes is the channel's valence edge less the insulator's, and that for electrons is the insulator's conduction edge less the channel's. By our own rule, the glass's valence edge passes over one filled level for every 20 anions, which in oxides usually puts it 0.2 to 0.7 eV under the highest, and with nitrogen can put it further. Its conduction edge passes over up to as many empty levels that are spread over fewer than ten atoms.", "run_times": ["r²SCAN and HSE06 on the channel's crystal (4 atoms): 11 s on 16 vCPUs (Intel Xeon).", "melt, quench and vibrations of the glass with PET-MAD, 6 runs (102 atoms): 2,470 to 2,648 s each on 4 vCPUs (AMD EPYC).", "r²SCAN relaxation of the glass in the DFT code, 6 runs (102 atoms): 309 to 752 s each on 16 vCPUs (AMD EPYC, Intel Xeon).", "levels of the glass in the DFT code, once with HSE06 and twice with dielectric-dependent PBE0, 6 runs (102 atoms): 361 to 757 s each on 16 vCPUs (AMD EPYC, Intel Xeon).", "melt and quench of the insulator on the channel with PET-MAD, 10 runs (279 atoms): 1,127 to 3,699 s each on 16 vCPUs (AMD EPYC).", "r²SCAN relaxation of the stack in the DFT code, 10 runs (369 atoms): 445 to 781 s each on 16 vCPUs (AMD EPYC, Intel Xeon)."]}